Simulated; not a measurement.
{"formula": "CoRh2Te2", "space_group": "Ibam", "property": "magnetic ground state among collinear orders", "method": {"name": "r²SCAN", "program": "dft", "known_error": "On metals of V to Ni other than oxides and halides in our tests, it told rightly whether a magnet has a net moment or is an antiferromagnet in 82 of 96, made strong magnets' net moments 14% too large on average, and gave moments to 13 of 22 that have no magnetic order. Its competing phases and elements may have used any of our builds. Put on one zero, their energies agreed within 0.13 meV per atom in nine of ten, but about one magnetic run in fifty ended in another state."}, "notes": ["The moments are spins alone, and a site's is that within a sphere whose radius is about 0.4 of its atom's shortest bond.", "The values with spin–orbit coupling rest on a further run, with no atom moved and the spins started along c. All the others leave it out.", "Plain r²SCAN's moments in the antiferromagnetic metals that we tested were about right where the measured ones are large, but 1 to 2 μB too high where those are about 2 μB or less. Plain r²SCAN also gives moments, small or large, to many metals that have no magnetic order.", "r²SCAN puts the magnetic metals Cr, Fe and Co too low in energy beside many of their compounds, so this crystal's energy above the hull may be too high."], "caution": "Some of these results are doubtful; see the notes after them.", "values": {"magnetic_order": "antiferromagnetic", "kind_of_order_is_decided_in_this_method": true, "net_moment_μB_per_formula_unit": 0.0, "site_moments_μB": {"Co": [1.13, -1.13], "Rh": [0.06, -0.06]}, "with_spin_orbit": {"sizes_of_spin_moments_μB": {"Co": 1.1}}, "without_it_on_the_same_k_points": {"sizes_of_spin_moments_μB": {"Co": 1.1}}, "list_of_orders": [{"order": "the ground state's order (spins opposed in none of the Co–Co pairs at 2.56 Å, none at 6.21 Å and all at 6.27 Å)", "energy_meV_per_magnetic_atom": -8.8}, {"order": "parallel spins", "energy_meV_per_magnetic_atom": 0}, {"order": "spins opposed in none of the Co–Co pairs at 2.56 Å, all at 6.21 Å and half at 6.27 Å", "energy_meV_per_magnetic_atom": 3.9}, {"order": "spins opposed in half of the Co–Co pairs at 2.56 Å, all at 6.21 Å and half at 6.27 Å", "energy_meV_per_magnetic_atom": 17.4}, {"order": "spins opposed in all of the Co–Co pairs at 2.56 Å, none at 6.21 Å and all at 6.27 Å", "energy_meV_per_magnetic_atom": 58}]}, "structure": {"cell": {"a": 6.216, "b": 10.905, "c": 5.117}, "sites": [["Co", "4a", 0, 0, 0.25], ["Rh", "8j", 0.1387, 0.3941, 0], ["Te", "8j", 0.2307, 0.1481, 0]], "relaxed_in": "r²SCAN", "starting_structure": "a calculated one from the Alexandria database"}, "ground_state": {"method": "r²SCAN", "program": "dft", "energy_above_hull_meV_per_atom": 149}, "notes_on_the_results": {"notes": ["By their coarse meshes of k-points, the list's energies can be several meV off.", "Spins are parallel out to 6.22 Å, and opposed in all of the Co–Co pairs at 6.28 Å and in none at 6.72 Å. The spins form alternating (010) layers, 5.5 Å apart.", "This is the lowest state found from 14 collinear starts. The list's distances and energies, per Co, are from rougher runs with fewer k-points, on the structure relaxed from parallel spins. With the two compared states relaxed and with the full k-points, this state lies 12.0 meV per Co below parallel spins. The list leaves out further states, from +20 up."]}}